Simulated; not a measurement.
{"formula": "La2Pd4GaAl", "space_group": "P-3m1", "property": "Bader charges", "method": {"name": "r²SCAN, with Bader's analysis of the density", "program": "our DFT code", "known_error": "In our tests on over 100 crystals, our DFT code's and VASP's mean charges of an element differed by 0.01 e in the median, and by about 0.3 e at most, in perchlorates, where our DFT code's match a calculation with all the electrons."}, "notes": ["Sites are numbered by element in the order of the structure's list, and are given only where an element's atoms differ by 0.05 e or more.", "A Bader charge is not an oxidation state: in a salt it's usually smaller, and in an alloy it also counts how the atoms share the space.", "Our own script averages the atoms' charges, and gives any maximum of the density on a bond between two like atoms of a non-metal or metalloid to those atoms.", "Electrons between the atoms, as in an electride, count as an atom's unless the density has a maximum there."], "values": {"mean_charges_e": {"La": 1.55, "Pd": -1.16, "Ga": 0.18, "Al": 1.34}, "charges_of_unlike_sites_e": {"Pd1": -1.44, "Pd2": -0.87}, "mean_basin_volumes_Å3": {"La": 22.1, "Pd": 23.1, "Ga": 17.3, "Al": 11.5}}, "structure": {"cell": {"a": 4.423, "c": 9.778}, "sites": [["La", "2d", "1/3", "2/3", 0.2482], ["Pd", "2d", "1/3", "2/3", 0.5644], ["Pd", "2d", "1/3", "2/3", 0.9343], ["Ga", "1a", 0, 0, 0], ["Al", "1b", 0, 0, 0.5]], "relaxed_in": "r²SCAN", "starting_structure": "a calculated one from the Open Quantum Materials Database"}, "ground_state": {"method": "r²SCAN", "program": "our DFT code", "energy_above_hull_meV_per_atom": 16, "magnetic_order": "none"}, "run_times": {"this_property": ["Our DFT code, r²SCAN single point with Bader charges (8 atoms, 605 k-points): 26 s on 4 vCPUs (AMD EPYC)."]}}